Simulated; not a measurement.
{"formula": "C21H13BF2N2S", "space_group": "P-1", "property": "relaxed structure and formation energy", "method": {"name": "r²SCAN+rVV10", "program": "dft", "known_error": "On molecular and organic crystals with hydrogen in our tests, none with a Hubbard U, it put 14 formation energies 0.1 eV per atom below their measured enthalpies, and made volumes 5% too small, on average. Its competing phases and elements may have used any of our builds. Put on one zero, their energies agreed within 0.13 meV per atom in nine of ten, but about one magnetic run in fifty ended in another state."}, "notes": ["The hull is built from a list of measured and predicted phases of these elements, in the same method. Most of those were relaxed by a learned potential and then loosely by DFT, which in a few left the potential's cell as it was.", "The formation energy leaves out zero-point energy, which matters with so much hydrogen.", "The cohesive energy is relative to free atoms, and not to free molecules.", "An organic compound can lie far above the hull and still keep, since its bonds change only over high barriers.", "The groups are judged by their atoms' distances, and leave out bonds to metals.", "A label such as C1 counts that element's sites, in the structure's order.", "Our list of phases has no other structure of this formula, so none was compared."], "caution": "Some of these results are doubtful; see the notes after them.", "values": {"formation_energy_eV_per_atom": -0.186, "energy_above_hull_meV_per_atom": 197, "cohesive_energy_eV_per_atom": 5.51, "band_gap_eV": 1.57, "gap_is_direct": false, "least_direct_gap_eV": 1.6, "density_g_per_cm3": 1.55, "volume_Å3_per_atom": 10.03, "magnetic_order": "none", "covalent_groups_of_non_metals_per_formula_unit": {"C21H13BF2N2S": 1}, "dimensions_of_bonding": 0, "is_polar": false, "nearest_neighbours_Å": {"C–H": 1.08, "C–N": 1.34, "B–F": 1.39, "C–C": 1.39, "C–S": 1.72}, "neighbours": {"C1, C6, C10, C11, C13, C14, C15, C16, C18, C19, C20 and C21": "1 H at 1.08 to 1.09 Å and 2 C at 1.39 to 1.42 Å (C–C–C 107 to 121°)", "C2": "2 C at 1.39 and 1.41 Å (122° apart) and 1 S at 1.77 Å", "C3 and C5": "2 C at 1.40 to 1.42 Å and 1 N at 1.39 to 1.40 Å", "C4, C7, C9 and C12": "3 C at 1.39 to 1.47 Å", "C8": "1 N at 1.34 Å, 1 C at 1.42 Å (N–C–C 111°) and 1 S at 1.72 Å", "C17": "1 H at 1.08 Å, 1 N at 1.35 Å and 1 C at 1.40 Å (N–C–C 110°)", "H1, H2, H3, H4, H5, H6, H7, H8, H9, H10, H11, H12 and H13": "1 C at 1.08 to 1.09 Å", "B": "2 F at 1.39 and 1.40 Å and 2 N at 1.54 Å", "N1 and N2": "2 C at 1.34 to 1.40 Å and 1 B at 1.54 Å", "S": "2 C at 1.72 and 1.77 Å (90° apart)", "F1 and F2": "1 B at 1.39 to 1.40 Å"}, "lowest_mixture_of_other_formulas": [{"formula": "C", "share_of_atoms": 0.481}, {"formula": "CH4", "space_group": "I-43m", "share_of_atoms": 0.219, "formation_energy_eV_per_atom": -0.258, "structure_is_from": "the Materials Project"}, {"formula": "BNH3F3", "space_group": "Pbca", "share_of_atoms": 0.133, "formation_energy_eV_per_atom": -1.88, "structure_is_from": "the Materials Project"}, {"formula": "(NH4)2S", "space_group": "Fm-3m", "share_of_atoms": 0.103, "formation_energy_eV_per_atom": -0.377, "structure_is_from": "OQMD"}, {"formula": "(NH4)2S5", "space_group": "P2_1/c", "share_of_atoms": 0.047, "formation_energy_eV_per_atom": -0.3, "structure_is_from": "the Materials Project"}, {"formula": "BN", "space_group": "P6_3/mmc", "share_of_atoms": 0.017, "formation_energy_eV_per_atom": -1.409, "structure_is_from": "the Materials Project"}], "energy_above_that_mixture_meV_per_atom": 197}, "structure": {"cell": {"a": 7.876, "b": 10.522, "c": 11.002, "alpha": 109.66, "beta": 109.93, "gamma": 88.89}, "sites": [["C", "2i", 0.0312, 0.3014, 0.1009], ["C", "2i", 0.0324, 0.1942, 0.9858], ["C", "2i", 0.0438, 0.1528, 0.3959], ["C", "2i", 0.0649, 0.252, 0.5236], ["C", "2i", 0.0614, 0.75, 0.4127], ["C", "2i", 0.069, 0.6647, 0.2848], ["C", "2i", 0.0843, 0.0044, 0.2084], ["C", "2i", 0.0842, 0.0302, 0.7845], ["C", "2i", 0.1148, 0.9088, 0.0914], ["C", "2i", 0.1182, 0.6963, 0.8582], ["C", "2i", 0.1648, 0.1206, 0.3226], ["C", "2i", 0.2146, 0.3623, 0.5895], ["C", "2i", 0.2248, 0.7104, 0.2732], ["C", "2i", 0.2321, 0.4446, 0.5165], ["C", "2i", 0.2631, 0.7984, 0.9317], ["C", "2i", 0.2631, 0.9038, 0.0486], ["C", "2i", 0.3112, 0.821, 0.3941], ["C", "2i", 0.3318, 0.393, 0.7263], ["C", "2i", 0.3595, 0.5579, 0.5804], ["C", "2i", 0.4608, 0.5055, 0.7889], ["C", "2i", 0.4735, 0.5889, 0.7169], ["H", "2i", 0.0313, 0.418, 0.7901], ["H", "2i", 0.1224, 0.6148, 0.7677], ["H", "2i", 0.1433, 0.3813, 0.1583], ["H", "2i", 0.1412, 0.4213, 0.4107], ["H", "2i", 0.271, 0.6719, 0.1872], ["H", "2i", 0.2964, 0.175, 0.354], ["H", "2i", 0.322, 0.3273, 0.7817], ["H", "2i", 0.376, 0.7958, 0.8964], ["H", "2i", 0.3769, 0.9818, 0.1073], ["H", "2i", 0.3695, 0.6222, 0.5236], ["H", "2i", 0.4376, 0.8815, 0.4235], ["H", "2i", 0.4302, 0.3206, 0.2335], ["H", "2i", 0.4494, 0.4712, 0.1047], ["B", "2i", 0.2771, 0.9387, 0.6297], ["N", "2i", 0.1098, 0.9432, 0.6731], ["N", "2i", 0.213, 0.8457, 0.477], ["S", "2i", 0.2089, 0.1724, 0.9175], ["F", "2i", 0.3411, 0.069, 0.6493], ["F", "2i", 0.4158, 0.8819, 0.7077]], "relaxed_in": "r²SCAN+rVV10", "before_relaxation": {"source": "a measured one from the Crystallography Open Database", "space_group": "P-1", "cell": {"a": 8.043, "b": 10.839, "c": 11.074, "alpha": 110.68, "beta": 107.93, "gamma": 90.91}, "sites": [["C", "2i", 0.0287, 0.2934, 0.096], ["C", "2i", 0.0302, 0.1878, 0.9805], ["C", "2i", 0.0414, 0.1566, 0.3995], ["C", "2i", 0.0608, 0.2559, 0.526], ["C", "2i", 0.0637, 0.7458, 0.4089], ["C", "2i", 0.0704, 0.6624, 0.2801], ["C", "2i", 0.0817, 0.0096, 0.2126], ["C", "2i", 0.0816, 0.0262, 0.7792], ["C", "2i", 0.1124, 0.9141, 0.0944], ["C", "2i", 0.117, 0.705, 0.8625], ["C", "2i", 0.1592, 0.1249, 0.3249], ["C", "2i", 0.2093, 0.3661, 0.5911], ["C", "2i", 0.2211, 0.7091, 0.2673], ["C", "2i", 0.2265, 0.4481, 0.5222], ["C", "2i", 0.2579, 0.8061, 0.9346], ["C", "2i", 0.2578, 0.9102, 0.0507], ["C", "2i", 0.3047, 0.8181, 0.3856], ["C", "2i", 0.3273, 0.3946, 0.7218], ["C", "2i", 0.354, 0.5578, 0.5835], ["C", "2i", 0.4548, 0.5046, 0.7817], ["C", "2i", 0.4675, 0.5858, 0.7136], ["H", "2i", 0.0119, 0.4105, 0.7841], ["H", "2i", 0.1202, 0.635, 0.7851], ["H", "2i", 0.1235, 0.3616, 0.1444], ["H", "2i", 0.1506, 0.4284, 0.4333], ["H", "2i", 0.2598, 0.6738, 0.1927], ["H", "2i", 0.2686, 0.1728, 0.3474], ["H", "2i", 0.3204, 0.3396, 0.7688], ["H", "2i", 0.3541, 0.804, 0.9044], ["H", "2i", 0.3539, 0.9772, 0.0994], ["H", "2i", 0.3631, 0.6128, 0.5369], ["H", "2i", 0.4106, 0.8681, 0.4034], ["H", "2i", 0.4465, 0.3397, 0.2442], ["H", "2i", 0.4667, 0.4762, 0.1303], ["B", "2i", 0.2723, 0.9382, 0.6222], ["N", "2i", 0.1094, 0.9403, 0.6682], ["N", "2i", 0.2117, 0.8417, 0.4713], ["S", "2i", 0.2041, 0.169, 0.911], ["F", "2i", 0.3313, 0.0646, 0.6382], ["F", "2i", 0.4063, 0.8899, 0.6992]]}}, "measured": ["Measured at 298 K: a = 8.043 Å, b = 10.839 Å, c = 11.074 Å, α = 110.68°, β = 107.93° and γ = 90.91° (Sun et al., The Journal of organic chemistry, 2016; COD 4031853). The relaxed volume is 5.7% smaller. In the measured cell, the relaxed fractional coordinates put every atom but H within 0.16 Å of its measured place, and every H within 0.26 Å. A measured place of H is often rough, above all where it was found with X-rays, which hardly see H and put it too near the atom that it is bonded to."], "notes_on_the_results": {"notes": ["DFT reaches this structure both by itself and after a learned potential has taken the relaxation's first steps. No distortion of lower symmetry was looked for, except any that an order of spins or orbitals brings, so the crystal may be unstable against one.", "Its volume ends 6% smaller than in the measured structure from which it began. The calculation leaves out thermal and zero-point expansion.", "The strongest bonds, judged by their lengths, form separate C₂₁H₁₃BN₂SF₂ groups, and the shortest contact between those is H–F at 2.17 Å. Between atoms other than H it is C–F at 3.14 Å.", "The formation energy is relative to graphite, H₂ molecules, α-rhombohedral B, N₂ molecules, orthorhombic S₈ and F₂ molecules.", "No moments survive from a start with parallel spins.", "The band gap is indirect, from the zone-boundary point k = (0, 0.5, 0) to the zone-boundary point k = (0, 0.5, −0.5). The least direct gap lies at a point near k = (0.02, −0.44, 0.31). Here k is in the reciprocal axes of the conventional cell.", "In our tests on crystals of molecules, so narrow a gap in r²SCAN+rVV10 was typically 25 to 40% narrower than HSE06's, which may itself be too narrow."]}, "run_times": {"relaxation_and_ground_state": ["The learned potential PET-MAD, first guess at the structure, which DFT may not use (80 atoms): 87 s on 4 vCPUs (AMD EPYC).", "r²SCAN+rVV10 single point, 2 runs (80 atoms, 12 k-points, spin-polarised): 14 to 15 s each on 16 vCPUs (AMD EPYC).", "r²SCAN+rVV10 relaxation, 5 runs (80 atoms): from 8 s (12 k-points, 2 steps) to 39 s (12 k-points, 13 steps) on 16 vCPUs (AMD EPYC), summing to 2.0 min.", "r²SCAN+rVV10 single point with band energies, 3 runs (80 atoms, 12 k-points): from 9 s (bands at 15 k-points) to 22 s (bands at 65 k-points) on 16 vCPUs (AMD EPYC), summing to 51 s.", "Together these used 59 vCPU-minutes."]}}